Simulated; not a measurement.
{"film": "amorphous Ga–Zn oxide (Ga:Zn = 1:5)", "defect": "one added H", "method": "Plane-wave PAW DFT in VASP 6.6.1, with the potentials In_d, Ga_d_GW, Zn, O and H, at 450 eV, in a periodic amorphous cell of about 72 metal atoms, made self-consistent at the one k-point (¼, ¼, ¼). Each run begins with a rough one in PBEsol, which in a charged cell gives a BRMIX warning, as it starts from neutral atoms. Every run is a single point at a structure that r²SCAN relaxed in our DFT code, in a cell that a learned potential had quenched. A defect's structure is a minimum from a search about one site. It needn't be the lowest there, nor its charge the stable one. The cell has one defect for about 100 O, and a uniform background cancels any charge. Its O are matched to the perfect film's by the least movement, which also names any vacant site, and a distance from the defect is from the nearest of that site and its H. The O K edge is the absorption of X-rays by one O's 1s electron, in the dipole approximation, as the mean of three polarisations. The cell is made self-consistent, without spin, with a whole 1s electron or half of one taken from that O and from the cell, in the meta-GGA r²SCAN or LAK. With that density held, the empty levels are found at four special k-points. A line's energy is its level, plus the cost in total energy of the whole hole in the same functional, plus one constant for each method, which puts crystalline ZnO's highest peak at 537.6 eV, the median of seven published spectra, which span 1.1 eV. Lines are Gaussians, 1 eV wide at half height, and there are no vibrations or excitations of a second electron. Everything is for 528 to 548 eV. The edge is where the cross-section first reaches 0.25 Mb, the mean energy is weighted by it, and a peak is a maximum that stands out by 3% of the highest. An initial-state shift is the depth of r²SCAN's 1s level with no hole, less the mean in the perfect cell. For that, the levels of the half of the atoms that lie furthest from the defect are aligned with the perfect cell's. The O is the hydroxyl's, or at a vacancy the one within 4 Å whose level the vacancy changes most, up or down. It's compared with the O at the same site of the perfect film. A film's spectrum would be the mean over all its O. The initial-state shifts aren't corrected for the charged defect's periodic images or background. In, Ga and Zn count as bonded to O within 2.65, 2.35 and 2.5 Å, and to H within 2.45, 2.2 and 2.25, and H to O within 1.3.", "film's_making": "The film is modelled by 7 cubic, periodic and stoichiometric cells of 150 atoms, with no surface and no hydrogen of their own. A learned potential cooled each from a melt, at 30 K/ps from 1,900 to 700 K, at no pressure. Most compositions were cooled more slowly, but those like this one then tend to crystallise. 1 more of this film's cells was dropped for beginning to crystallise. r²SCAN relaxed the cells to zero pressure, though a cube keeps a shear stress of about 1 GPa, and aged them: it put a vacancy (neutral, and +2) or a proton at each O, or a hydride beside each metal atom, relaxed, undid that and relaxed again, and kept any form that was over 0.04 eV lower with no O–O or metal–metal bond. A wider search can still find lower ones. A sputtered or ALD film isn't made so, and its structure may differ.", "known_errors": "At three sites in r²SCAN with a whole hole, a 3×3×3 mesh in place of the four k-points changed the cross-section by 1% on average, and moved the edge and peaks by at most 0.1 eV, though a faint peak can come or go. No larger cell was tried, and no second code has repeated a spectrum.", "lab_check": "Six measured peaks of crystalline β-Ga₂O₃, In₂O₃ and Mg(OH)₂ were compared with our nearest ones. On the scale that we had fixed beforehand, from the highest peaks of ZnO and MgO, r²SCAN's with a whole hole were 1.0 eV off on average, or 30% of the peaks' spacing, which misses our bar of 15%. That matched different peaks of MgO, so after seeing the spectra we set the scale here on ZnO alone. On it the miss is 0.5 eV (15%) with a whole hole in either functional, which is no fresh test. Half a hole does as well on the oxides, but gives no separate first peak in the hydroxide. The heights weren't checked, and we found no measured spectrum of a film like these or of a defect.", "series": "O K edges: added H atoms in amorphous Ga–Zn oxide (Ga:Zn = 1:5)", "cell": {"name": "cell 4, site 141", "atoms_with_no_defect": "Ga12 Zn60 O78", "side_Å": 12.46, "film's_density_g/cm³": 5.27}, "charge": "+1", "hydrogen_is": "a hydroxyl", "atoms_within_4_Å_of_the_defect_or_described_below,_by_their_numbers_in_this_cell,_xyz_in_Å": "H 150: 0.00 0.00 0.00; O 86: -0.25 -0.59 -0.76; O 141: 0.45 1.18 1.08; Zn 47: 1.19 -0.30 -2.14; Ga 3: -0.59 2.45 0.24; Zn 71: -0.76 -2.41 -0.30; Zn 67: -0.52 -0.13 2.54; Zn 51: -1.60 0.25 -2.12; O 140: -1.74 1.84 -1.02; O 90: -2.08 0.60 1.82; O 79: 0.91 -3.05 0.79; O 75: 2.55 -1.50 -1.59; Zn 60: 1.80 1.82 2.26; O 148: 1.60 1.51 -2.79; O 72: -0.26 -0.42 -3.52; Zn 64: 2.77 -2.55 0.12; O 147: 1.00 0.30 3.67; O 88: -1.66 -2.82 -2.08; O 120: -2.19 -3.09 0.85; O 89: 0.32 3.76 -0.96", "O": "atom 86", "is": "a hydroxyl's O", "neighbours_(and_how_many_O_each_metal_has)": "Zn at 1.94 Å (4 O), Zn at 2.01 Å (4 O), Zn at 2.10 Å (4 O); H at 0.994 Å", "from_the_defect_Å": 0.99, "in_the_perfect_film": "Zn at 1.91 Å (4 O), Zn at 1.98 Å (4 O), Zn at 1.98 Å (4 O), Zn at 2.04 Å (4 O)", "moved_from_there_Å": 0.28, "initial-state_shift_in_r²SCAN_eV": 0.42, "of_which_the_change_from_the_perfect_film_eV": 0.67, "absorption_in_the_perfect_film": {"cross-section_in_Mb_at_every_0.5_eV_from_528_eV": {"r²SCAN, whole hole": "0.00 0.00 0.00 0.00 0.00 0.02 0.06 0.16 0.32 0.51 0.73 0.85 0.90 0.86 0.71 0.61 0.59 0.65 0.69 0.75 0.80 0.84 0.96 0.86 0.72 0.67 0.60 0.51 0.46 0.39 0.33 0.31 0.36 0.42 0.42 0.39 0.40 0.40 0.40 0.38 0.35", "r²SCAN, half a hole": "0.00 0.00 0.00 0.00 0.01 0.05 0.12 0.22 0.35 0.52 0.69 0.81 0.88 0.84 0.75 0.67 0.69 0.74 0.79 0.88 0.88 0.91 0.97 1.03 1.04 0.93 0.78 0.68 0.60 0.49 0.40 0.42 0.49 0.52 0.50 0.50 0.49 0.48 0.44 0.40 0.42", "LAK, whole hole": "0.00 0.00 0.00 0.00 0.01 0.03 0.10 0.22 0.39 0.59 0.75 0.81 0.86 0.77 0.62 0.55 0.57 0.64 0.69 0.75 0.77 0.82 0.92 0.81 0.68 0.63 0.56 0.49 0.42 0.37 0.32 0.30 0.36 0.42 0.41 0.39 0.39 0.39 0.39 0.36 0.34"}, "peaks_in_eV_(and_Mb)": {"r²SCAN, whole hole": "534.1 (0.90), 539.0 (0.96), 544.7 (0.43)", "r²SCAN, half a hole": "534.0 (0.88), 539.7 (1.05), 544.4 (0.52)", "LAK, whole hole": "534.0 (0.86), 539.0 (0.92), 544.7 (0.42)"}, "edge_eV": {"r²SCAN, whole hole": 531.8, "r²SCAN, half a hole": 531.62, "LAK, whole hole": 531.6}, "mean_energy_eV": {"r²SCAN, whole hole": 538.81, "r²SCAN, half a hole": 539.07, "LAK, whole hole": 538.72}}, "absorption_with_the_defect": {"cross-section_in_Mb_at_every_0.5_eV_from_528_eV": {"r²SCAN, whole hole": "0.00 0.00 0.00 0.00 0.00 0.00 0.00 0.00 0.01 0.04 0.11 0.21 0.34 0.52 0.71 0.84 0.78 0.71 0.72 0.78 0.91 1.17 1.30 1.31 1.41 1.25 0.89 0.71 0.63 0.57 0.48 0.38 0.33 0.31 0.32 0.37 0.42 0.44 0.41 0.39 0.39", "r²SCAN, half a hole": "0.00 0.00 0.00 0.00 0.00 0.00 0.00 0.01 0.04 0.08 0.14 0.21 0.30 0.43 0.60 0.69 0.68 0.65 0.65 0.68 0.74 0.87 0.92 0.91 1.08 1.46 1.59 1.37 1.22 1.04 0.76 0.56 0.45 0.43 0.47 0.53 0.56 0.54 0.51 0.49 0.46", "LAK, whole hole": "0.00 0.00 0.00 0.00 0.00 0.00 0.00 0.00 0.01 0.05 0.12 0.23 0.37 0.54 0.72 0.82 0.74 0.67 0.70 0.76 0.92 1.19 1.29 1.28 1.37 1.22 0.86 0.67 0.59 0.54 0.47 0.38 0.33 0.30 0.31 0.35 0.41 0.44 0.41 0.39 0.39"}, "peaks_in_eV_(and_Mb)": {"r²SCAN, whole hole": "535.6 (0.84), 540.0 (1.41), 546.3 (0.44)", "r²SCAN, half a hole": "535.6 (0.70), 540.9 (1.60), 546.0 (0.56)", "LAK, whole hole": "535.5 (0.82), 540.0 (1.37), 546.4 (0.44)"}, "edge_eV": {"r²SCAN, whole hole": 533.68, "r²SCAN, half a hole": 533.74, "LAK, whole hole": 533.59}, "mean_energy_eV": {"r²SCAN, whole hole": 539.86, "r²SCAN, half a hole": 540.56, "LAK, whole hole": 539.83}}, "change_from_the_perfect_film_eV": {"edge": {"r²SCAN, whole hole": 1.87, "r²SCAN, half a hole": 2.12, "LAK, whole hole": 1.98}, "mean energy": {"r²SCAN, whole hole": 1.05, "r²SCAN, half a hole": 1.49, "LAK, whole hole": 1.11}}, "run_times": ["r²SCAN ground state, with core levels and field gradients, in VASP, 2 runs (150 to 151 atoms): 371 to 489 s each on 16 vCPUs (AMD EPYC).", "r²SCAN single point with a core hole, and its absorption at that density, in VASP, 2 runs (150 to 151 atoms): 1,526 to 1,917 s each on 16 vCPUs (AMD EPYC, Intel Xeon).", "r²SCAN single point with half a core hole, and its absorption at that density, in VASP, 2 runs (150 to 151 atoms): 1,300 to 1,855 s each on 16 vCPUs (AMD EPYC).", "LAK single point with a core hole, and its absorption at that density, in VASP, 2 runs (150 to 151 atoms): 1,277 to 1,442 s each on 16 vCPUs (AMD EPYC, Intel Xeon).", "LAK ground state, with core levels and field gradients, in VASP, 2 runs (150 to 151 atoms): 548 to 1,594 s each on 16 vCPUs (AMD EPYC, Intel Xeon)."]}